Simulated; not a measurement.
{"series": "A free film of a compound in the phase monoclinic (P2₁/c) with (110) faces, 8 layers of cations thick, with its lattice free, bare", "what_changes": "the compound", "about": "These values are gathered from the members' own records, and the series may have further members that aren't given here. A pair of members is compared in the methods that have both. The methods disagree on it if two put it in opposite orders, each by more than any stated margin, and it's otherwise too close to tell if one is within that margin. Signs are counted likewise. A percentage is null where the mean size is within the margin. Agreement between methods doesn't show that they're right.", "quantities": [{"quantity": "the mean surface energy of its two faces, in J/m²", "methods_and_checks": ["Single points, in VASP unless another code is named, on r²SCAN+rVV10 structures that the learned potential PET-MAD searched, at 0 K with static nuclei. One-shot HSE06 is HSE06's energy and levels on r²SCAN+rVV10's orbitals, without self-consistency. r²SCAN+rVV10's bare surface energies, as means over Wulff shapes, against 17 measured on oxides, nearly all by calorimetry on powders: 28% off on average (our mark is 25%), and 7 are too large in size; the changes between them are 79% off (mark 50%), and 37 of 49 go the right way. This missed our marks. The measurements disagree too: monoclinic ZrO2 has 3.45 J/m² by its heat of solution (Radha et al., 2009), and 1.93 by that of adsorbing water (Drazin and Castro, 2015). r²SCAN+rVV10's shifts of the outer atoms, against 18 from diffraction on TiO2, Al2O3, MgO and ZnO: 64% off on average (our mark is 40%), and 12 are too large in size; 16 of 18 have the right sign. This missed our marks. A search with twice the effort, from another seed, found a lower form, by over 0.02 J/m², in 0 of 40 bare films that keep their phase. The largest gain was 0.00 J/m², or 0% of their mean surface energy. The records give the forms so found, but a film with no such start may have missed as much."], "members": [{"member": "HfO2", "r²SCAN+rVV10": 1.865, "r²SCAN": 1.624, "PBEsol": 1.5, "LDA": 1.696, "one-shot HSE06": 1.478, "HSE06": 1.472}, {"member": "ZrO2", "r²SCAN+rVV10": 1.67, "r²SCAN": 1.449, "PBEsol": 1.342, "LDA": 1.541, "one-shot HSE06": 1.333, "HSE06": 1.332}, {"member": "Hf0.5Zr0.5O2", "r²SCAN+rVV10": 1.766, "r²SCAN": 1.535, "PBEsol": 1.419, "LDA": 1.617, "one-shot HSE06": 1.404, "HSE06": 1.4}], "agreement": {"margin": 0.02, "all methods": {"on_each_member's_sign": {"agree": 3, "disagree": 0}, "on_each_pair's_order": {"agree": 3, "disagree": 0}}, "r²SCAN against r²SCAN+rVV10": {"on_each_member's_sign": {"agree": 3, "disagree": 0}, "on_each_pair's_order": {"agree": 3, "disagree": 0}, "mean_difference": -0.231, "mean_absolute_difference_as_percent_of_the_mean_size": 13.1, "mean_absolute_difference_in_changes_between_members_as_percent_of_their_mean_size": 10.3}, "PBEsol against r²SCAN+rVV10": {"on_each_member's_sign": {"agree": 3, "disagree": 0}, "on_each_pair's_order": {"agree": 3, "disagree": 0}, "mean_difference": -0.347, "mean_absolute_difference_as_percent_of_the_mean_size": 19.6, "mean_absolute_difference_in_changes_between_members_as_percent_of_their_mean_size": 19.0}, "LDA against r²SCAN+rVV10": {"on_each_member's_sign": {"agree": 3, "disagree": 0}, "on_each_pair's_order": {"agree": 3, "disagree": 0}, "mean_difference": -0.149, "mean_absolute_difference_as_percent_of_the_mean_size": 8.4, "mean_absolute_difference_in_changes_between_members_as_percent_of_their_mean_size": 20.5}, "one-shot HSE06 against r²SCAN+rVV10": {"on_each_member's_sign": {"agree": 3, "disagree": 0}, "on_each_pair's_order": {"agree": 3, "disagree": 0}, "mean_difference": -0.362, "mean_absolute_difference_as_percent_of_the_mean_size": 20.5, "mean_absolute_difference_in_changes_between_members_as_percent_of_their_mean_size": 25.6}, "HSE06 against r²SCAN+rVV10": {"on_each_member's_sign": {"agree": 3, "disagree": 0}, "on_each_pair's_order": {"agree": 3, "disagree": 0}, "mean_difference": -0.366, "mean_absolute_difference_as_percent_of_the_mean_size": 20.7, "mean_absolute_difference_in_changes_between_members_as_percent_of_their_mean_size": 28.2}}}, {"quantity": "the film's energy over the compound's usual crystal, in meV per cation", "methods_and_checks": ["Single points, in VASP unless another code is named, on r²SCAN+rVV10 structures that the learned potential PET-MAD searched, at 0 K with static nuclei. One-shot HSE06 is HSE06's energy and levels on r²SCAN+rVV10's orbitals, without self-consistency. r²SCAN+rVV10's bare surface energies, as means over Wulff shapes, against 17 measured on oxides, nearly all by calorimetry on powders: 28% off on average (our mark is 25%), and 7 are too large in size; the changes between them are 79% off (mark 50%), and 37 of 49 go the right way. This missed our marks. The measurements disagree too: monoclinic ZrO2 has 3.45 J/m² by its heat of solution (Radha et al., 2009), and 1.93 by that of adsorbing water (Drazin and Castro, 2015). r²SCAN+rVV10's shifts of the outer atoms, against 18 from diffraction on TiO2, Al2O3, MgO and ZnO: 64% off on average (our mark is 40%), and 12 are too large in size; 16 of 18 have the right sign. This missed our marks. A search with twice the effort, from another seed, found a lower form, by over 0.02 J/m², in 0 of 40 bare films that keep their phase. The largest gain was 0.00 J/m², or 0% of their mean surface energy. The records give the forms so found, but a film with no such start may have missed as much."], "members": [{"member": "HfO2", "r²SCAN+rVV10": 551.1, "r²SCAN": 479.9, "PBEsol": 443.2, "LDA": 501.0, "one-shot HSE06": 436.8, "HSE06": 435.0}, {"member": "ZrO2", "r²SCAN+rVV10": 502.1, "r²SCAN": 435.6, "PBEsol": 403.4, "LDA": 463.4, "one-shot HSE06": 400.9, "HSE06": 400.5}, {"member": "Hf0.5Zr0.5O2", "r²SCAN+rVV10": 526.6, "r²SCAN": 457.7, "PBEsol": 423.1, "LDA": 482.1, "one-shot HSE06": 418.5, "HSE06": 417.3}], "agreement": {"margin": 3.0, "all methods": {"on_each_member's_sign": {"agree": 3, "disagree": 0}, "on_each_pair's_order": {"agree": 3, "disagree": 0}}, "r²SCAN against r²SCAN+rVV10": {"on_each_member's_sign": {"agree": 3, "disagree": 0}, "on_each_pair's_order": {"agree": 3, "disagree": 0}, "mean_difference": -68.9, "mean_absolute_difference_as_percent_of_the_mean_size": 13.1, "mean_absolute_difference_in_changes_between_members_as_percent_of_their_mean_size": 9.6}, "PBEsol against r²SCAN+rVV10": {"on_each_member's_sign": {"agree": 3, "disagree": 0}, "on_each_pair's_order": {"agree": 3, "disagree": 0}, "mean_difference": -103.0, "mean_absolute_difference_as_percent_of_the_mean_size": 19.6, "mean_absolute_difference_in_changes_between_members_as_percent_of_their_mean_size": 18.8}, "LDA against r²SCAN+rVV10": {"on_each_member's_sign": {"agree": 3, "disagree": 0}, "on_each_pair's_order": {"agree": 3, "disagree": 0}, "mean_difference": -44.4, "mean_absolute_difference_as_percent_of_the_mean_size": 8.4, "mean_absolute_difference_in_changes_between_members_as_percent_of_their_mean_size": 23.3}, "one-shot HSE06 against r²SCAN+rVV10": {"on_each_member's_sign": {"agree": 3, "disagree": 0}, "on_each_pair's_order": {"agree": 3, "disagree": 0}, "mean_difference": -108.0, "mean_absolute_difference_as_percent_of_the_mean_size": 20.5, "mean_absolute_difference_in_changes_between_members_as_percent_of_their_mean_size": 26.7}, "HSE06 against r²SCAN+rVV10": {"on_each_member's_sign": {"agree": 3, "disagree": 0}, "on_each_pair's_order": {"agree": 3, "disagree": 0}, "mean_difference": -109.0, "mean_absolute_difference_as_percent_of_the_mean_size": 20.7, "mean_absolute_difference_in_changes_between_members_as_percent_of_their_mean_size": 29.6}}}, {"quantity": "the film's gap, in eV", "methods_and_checks": ["Single points, in VASP unless another code is named, on r²SCAN+rVV10 structures that the learned potential PET-MAD searched, at 0 K with static nuclei. One-shot HSE06 is HSE06's energy and levels on r²SCAN+rVV10's orbitals, without self-consistency. The crystals' ionisation energies in HSE06, one-shot or self-consistent, against 9 from photoemission on oxides and GaN: 7% off on average (our mark is 10%), and 3 are too large in size; the changes between them are 71% off (mark 50%), and 24 of 27 go the right way. This missed our marks. A search with twice the effort, from another seed, found a lower form, by over 0.02 J/m², in 0 of 40 bare films that keep their phase. The largest gain was 0.00 J/m², or 0% of their mean surface energy. The records give the forms so found, but a film with no such start may have missed as much. One-shot gaps are wider than self-consistent ones by 10% in TiO2, 32% in CeO2, and within 5% of them in our other compounds that had both."], "members": [{"member": "HfO2", "r²SCAN+rVV10": 4.41, "one-shot HSE06": 5.43, "HSE06": 5.3}, {"member": "ZrO2", "r²SCAN+rVV10": 4.25, "one-shot HSE06": 5.43, "HSE06": 5.3}, {"member": "Hf0.5Zr0.5O2", "r²SCAN+rVV10": 4.22, "one-shot HSE06": 5.37, "HSE06": 5.21}], "agreement": {"margin": 0.05, "all methods": {"on_each_member's_sign": {"agree": 3, "disagree": 0}, "on_each_pair's_order": {"agree": 1, "disagree": 0, "too_close_to_tell": 2}}, "one-shot HSE06 against r²SCAN+rVV10": {"on_each_member's_sign": {"agree": 3, "disagree": 0}, "on_each_pair's_order": {"agree": 1, "disagree": 0, "too_close_to_tell": 2}, "mean_difference": 1.12, "mean_absolute_difference_as_percent_of_the_mean_size": 26.0, "mean_absolute_difference_in_changes_between_members_as_percent_of_their_mean_size": 84.2}, "HSE06 against r²SCAN+rVV10": {"on_each_member's_sign": {"agree": 3, "disagree": 0}, "on_each_pair's_order": {"agree": 1, "disagree": 0, "too_close_to_tell": 2}, "mean_difference": 0.977, "mean_absolute_difference_as_percent_of_the_mean_size": 22.7, "mean_absolute_difference_in_changes_between_members_as_percent_of_their_mean_size": 84.2}}}, {"quantity": "the crystal's ionisation energy through the film's faces, as their mean, in eV", "methods_and_checks": ["Single points, in VASP unless another code is named, on r²SCAN+rVV10 structures that the learned potential PET-MAD searched, at 0 K with static nuclei. One-shot HSE06 is HSE06's energy and levels on r²SCAN+rVV10's orbitals, without self-consistency. The crystals' ionisation energies in HSE06, one-shot or self-consistent, against 9 from photoemission on oxides and GaN: 7% off on average (our mark is 10%), and 3 are too large in size; the changes between them are 71% off (mark 50%), and 24 of 27 go the right way. This missed our marks. A search with twice the effort, from another seed, found a lower form, by over 0.02 J/m², in 0 of 40 bare films that keep their phase. The largest gain was 0.00 J/m², or 0% of their mean surface energy. The records give the forms so found, but a film with no such start may have missed as much. One-shot gaps are wider than self-consistent ones by 10% in TiO2, 32% in CeO2, and within 5% of them in our other compounds that had both."], "members": [{"member": "HfO2", "r²SCAN+rVV10": 6.24, "one-shot HSE06": 6.98, "HSE06": 6.91}, {"member": "ZrO2", "r²SCAN+rVV10": 6.16, "one-shot HSE06": 6.89, "HSE06": 6.82}, {"member": "Hf0.5Zr0.5O2", "r²SCAN+rVV10": 6.2, "one-shot HSE06": 6.93, "HSE06": 6.86}], "agreement": {"margin": 0.05, "all methods": {"on_each_member's_sign": {"agree": 3, "disagree": 0}, "on_each_pair's_order": {"agree": 1, "disagree": 0, "too_close_to_tell": 2}}, "one-shot HSE06 against r²SCAN+rVV10": {"on_each_member's_sign": {"agree": 3, "disagree": 0}, "on_each_pair's_order": {"agree": 1, "disagree": 0, "too_close_to_tell": 2}, "mean_difference": 0.733, "mean_absolute_difference_as_percent_of_the_mean_size": 11.8, "mean_absolute_difference_in_changes_between_members_as_percent_of_their_mean_size": 12.5}, "HSE06 against r²SCAN+rVV10": {"on_each_member's_sign": {"agree": 3, "disagree": 0}, "on_each_pair's_order": {"agree": 1, "disagree": 0, "too_close_to_tell": 2}, "mean_difference": 0.663, "mean_absolute_difference_as_percent_of_the_mean_size": 10.7, "mean_absolute_difference_in_changes_between_members_as_percent_of_their_mean_size": 12.5}}}, {"quantity": "the mean strain of the free lattice, in per cent", "methods_and_checks": ["Single points, in VASP unless another code is named, on r²SCAN+rVV10 structures that the learned potential PET-MAD searched, at 0 K with static nuclei. One-shot HSE06 is HSE06's energy and levels on r²SCAN+rVV10's orbitals, without self-consistency. It hasn't been checked against measurements. A search with twice the effort, from another seed, found a lower form, by over 0.02 J/m², in 0 of 40 bare films that keep their phase. The largest gain was 0.00 J/m², or 0% of their mean surface energy. The records give the forms so found, but a film with no such start may have missed as much."], "members": [{"member": "HfO2", "r²SCAN+rVV10": 0.19}, {"member": "ZrO2", "r²SCAN+rVV10": 0.15}, {"member": "Hf0.5Zr0.5O2", "r²SCAN+rVV10": 0.18}]}]}